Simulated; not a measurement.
{"series": "Scattering at the faces of W (bcc), with about 8 F atoms on each nm², laid at random and annealed", "what_changes": "the face", "about": "These values are gathered from the members' own records, and the series may have further members that aren't given here. A pair of members is compared in the methods that have both. The methods disagree on it if two put it in opposite orders, each by more than any stated margin, and it's otherwise too close to tell if one is within that margin. Signs are counted likewise. A percentage is null where the mean size is within the margin. Agreement between methods doesn't show that they're right.", "quantities": [{"quantity": "drift_lost", "methods_and_checks": ["Plane-wave PAW DFT in the DFT code gave the probabilities with which the face reflects each Bloch state at the Fermi level of a half-infinite crystal into each other one. Boltzmann's equation then gave what that costs a current along the face, with the crystal's own band velocities and one mean free path for all states. Nothing is fitted. Structures were relaxed in r²SCAN (with rVV10 under a sheet), in cells about 1 nm wide, but for steps and ordered layers. A learned potential first relaxed any defects and roughness, and annealed or melted any cover that was laid at random, which may have ordered. All methods share those structures. Faces and their endings were chosen by their geometry, and not by their energies. drift_lost is 0 for a face that keeps every electron's velocity along it, and 1 for a diffuse one, and it passes 1 where electrons are turned back. One minus it is the specularity that gives a thick film the same resistivity under Fuchs' boundary condition on this crystal's own Fermi surface. That isn't the one that the free-electron formula would fit, nor the share that keeps its wavevector. The added resistivity times the thickness is for one such face on a film that is much thicker than the mean free path, and doesn't depend on that path. Both are means over the current's directions in the face, unless one is named. A point defect's cross-section is the rise in drift_lost over the flat bare face's, times the area for each defect. The atoms are frozen. Left out are roughness on scales beyond the cell, any conduction by surface states or by a covering layer itself, collisions while an electron lingers at the face, and a thin film's own quantised bands. This method missed its lab check. The main method differed from 14 measured rises in resistivity of thin single-crystal films, of 6 elemental metals, by a factor of 1.8 on average (all too low), with a guessed roughness or cover and the other face diffuse. In the one magnet it was over fourfold too low. It differed from 12 measured effects of covering or roughening a face by a factor of 2.0 on average, and on differences between one metal's covers did hardly better than predicting none. Nearly all of those measurements are from one laboratory. No compound has a firm check. Earlier calculations of scattering at faces missed too. For adsorbates in eight small cells, a cutoff of 570 eV, a thicker slab and a denser self-consistent mesh each moved drift_lost by at most 1.5%, four times the summed k-points by at most 3% (but one bare face's by 7%), and a deeper and finer relaxation by at most 6%. Cells 1.5 times as wide moved it by at most 3% for four rough faces and by +13% for an oxidised one, and raised four lone adsorbates' cross-sections by 0 to 23%. A smearing of 0.2 eV can itself change a face's reflections. Quantum wave packets, in tight-binding models fitted to DFT, were run on wide unrelaxed films 4 to 10 nm thick, with a lifetime of 15 fs. Their rise over the bulk's resistivity was the following multiple of this model's for the same finite film: 1.07 to 1.4 for rough Cu(111) and Cu(100), 1.4 to 1.6 for rough Rh(111), 1.6 to 2.4 for rough Mo(100), 0.8 to 0.9 for flat Cu(111), 1.2 to 1.3 for flat Rh(111), and 1.6 to 1.9 for flat Mo(100). On flat Cu(100) they gave a rise of 2 to 4%, where this model gives under 0.5%."], "members": [{"member": "W(110)", "r²SCAN": 0.496, "PBEsol": 0.532, "LAK": 0.456, "PBEsol+SOC": 0.53}, {"member": "W(100)", "note": "In this cell the flat bare face is reconstructed, with its outermost atoms 0.27 Å rms off the crystal's period. It may differ in another cell or when warm.", "r²SCAN": 0.684, "PBEsol": 0.708, "LAK": 0.706, "PBEsol+SOC": 0.676}], "agreement": {"margin": 0.02, "all methods": {"on_each_member's_sign": {"agree": 2, "disagree": 0}, "on_each_pair's_order": {"agree": 1, "disagree": 0}}, "PBEsol against r²SCAN": {"on_each_member's_sign": {"agree": 2, "disagree": 0}, "on_each_pair's_order": {"agree": 1, "disagree": 0}, "mean_difference": 0.03, "mean_absolute_difference_as_percent_of_the_mean_size": 5.1, "mean_absolute_difference_in_changes_between_members_as_percent_of_their_mean_size": 6.4}, "LAK against r²SCAN": {"on_each_member's_sign": {"agree": 2, "disagree": 0}, "on_each_pair's_order": {"agree": 1, "disagree": 0}, "mean_difference": -0.009, "mean_absolute_difference_as_percent_of_the_mean_size": 5.3, "mean_absolute_difference_in_changes_between_members_as_percent_of_their_mean_size": 33.0}, "PBEsol+SOC against r²SCAN": {"on_each_member's_sign": {"agree": 2, "disagree": 0}, "on_each_pair's_order": {"agree": 1, "disagree": 0}, "mean_difference": 0.013, "mean_absolute_difference_as_percent_of_the_mean_size": 3.6, "mean_absolute_difference_in_changes_between_members_as_percent_of_their_mean_size": 22.3}}}, {"quantity": "one face's added resistivity times the film's thickness, in µΩ cm nm", "methods_and_checks": ["Plane-wave PAW DFT in the DFT code gave the probabilities with which the face reflects each Bloch state at the Fermi level of a half-infinite crystal into each other one. Boltzmann's equation then gave what that costs a current along the face, with the crystal's own band velocities and one mean free path for all states. Nothing is fitted. Structures were relaxed in r²SCAN (with rVV10 under a sheet), in cells about 1 nm wide, but for steps and ordered layers. A learned potential first relaxed any defects and roughness, and annealed or melted any cover that was laid at random, which may have ordered. All methods share those structures. Faces and their endings were chosen by their geometry, and not by their energies. drift_lost is 0 for a face that keeps every electron's velocity along it, and 1 for a diffuse one, and it passes 1 where electrons are turned back. One minus it is the specularity that gives a thick film the same resistivity under Fuchs' boundary condition on this crystal's own Fermi surface. That isn't the one that the free-electron formula would fit, nor the share that keeps its wavevector. The added resistivity times the thickness is for one such face on a film that is much thicker than the mean free path, and doesn't depend on that path. Both are means over the current's directions in the face, unless one is named. A point defect's cross-section is the rise in drift_lost over the flat bare face's, times the area for each defect. The atoms are frozen. Left out are roughness on scales beyond the cell, any conduction by surface states or by a covering layer itself, collisions while an electron lingers at the face, and a thin film's own quantised bands. This method missed its lab check. The main method differed from 14 measured rises in resistivity of thin single-crystal films, of 6 elemental metals, by a factor of 1.8 on average (all too low), with a guessed roughness or cover and the other face diffuse. In the one magnet it was over fourfold too low. It differed from 12 measured effects of covering or roughening a face by a factor of 2.0 on average, and on differences between one metal's covers did hardly better than predicting none. Nearly all of those measurements are from one laboratory. No compound has a firm check. Earlier calculations of scattering at faces missed too. For adsorbates in eight small cells, a cutoff of 570 eV, a thicker slab and a denser self-consistent mesh each moved drift_lost by at most 1.5%, four times the summed k-points by at most 3% (but one bare face's by 7%), and a deeper and finer relaxation by at most 6%. Cells 1.5 times as wide moved it by at most 3% for four rough faces and by +13% for an oxidised one, and raised four lone adsorbates' cross-sections by 0 to 23%. A smearing of 0.2 eV can itself change a face's reflections. Quantum wave packets, in tight-binding models fitted to DFT, were run on wide unrelaxed films 4 to 10 nm thick, with a lifetime of 15 fs. Their rise over the bulk's resistivity was the following multiple of this model's for the same finite film: 1.07 to 1.4 for rough Cu(111) and Cu(100), 1.4 to 1.6 for rough Rh(111), 1.6 to 2.4 for rough Mo(100), 0.8 to 0.9 for flat Cu(111), 1.2 to 1.3 for flat Rh(111), and 1.6 to 1.9 for flat Mo(100). On flat Cu(100) they gave a rise of 2 to 4%, where this model gives under 0.5%."], "members": [{"member": "W(110)", "r²SCAN": 7.22, "PBEsol": 7.14, "LAK": 7.44, "PBEsol+SOC": 8.36}, {"member": "W(100)", "note": "In this cell the flat bare face is reconstructed, with its outermost atoms 0.27 Å rms off the crystal's period. It may differ in another cell or when warm.", "r²SCAN": 13.31, "PBEsol": 12.25, "LAK": 16.18, "PBEsol+SOC": 13.66}], "agreement": {"margin": 0.3, "all methods": {"on_each_member's_sign": {"agree": 2, "disagree": 0}, "on_each_pair's_order": {"agree": 1, "disagree": 0}}, "PBEsol against r²SCAN": {"on_each_member's_sign": {"agree": 2, "disagree": 0}, "on_each_pair's_order": {"agree": 1, "disagree": 0}, "mean_difference": -0.57, "mean_absolute_difference_as_percent_of_the_mean_size": 5.6, "mean_absolute_difference_in_changes_between_members_as_percent_of_their_mean_size": 16.1}, "LAK against r²SCAN": {"on_each_member's_sign": {"agree": 2, "disagree": 0}, "on_each_pair's_order": {"agree": 1, "disagree": 0}, "mean_difference": 1.54, "mean_absolute_difference_as_percent_of_the_mean_size": 15.1, "mean_absolute_difference_in_changes_between_members_as_percent_of_their_mean_size": 43.5}, "PBEsol+SOC against r²SCAN": {"on_each_member's_sign": {"agree": 2, "disagree": 0}, "on_each_pair's_order": {"agree": 1, "disagree": 0}, "mean_difference": 0.745, "mean_absolute_difference_as_percent_of_the_mean_size": 7.3, "mean_absolute_difference_in_changes_between_members_as_percent_of_their_mean_size": 13.0}}}]}